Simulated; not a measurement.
{"formula": "PbTcO3", "space_group": "Fd-3m", "property": "magnetic moments under pressure", "method": {"name": "r²SCAN, from cells of slightly less and more volume with the shape and atoms relaxed, at 0 K", "program": "dft", "known_error": "In our tests of r²SCAN on three strongly magnetic metals, the net moment's fall with pressure was within 12% of the measured one in two of them, but three times too small in YFe₂, and in 29 crystals whose d ln m/d ln V was 1 or more, another meta-GGA found no magnetic order in half, and typically differed by a factor of two in the rest."}, "notes": ["The values leave out spin–orbit coupling.", "The remaining notes are on the crystal's structure and ground state.", "A real form can lie above another if it is made at high pressure or temperature. DFT can also misrank two forms, as r²SCAN puts rutile above anatase, and hcp Co above bcc.", "Without a U, r²SCAN can turn an insulating oxide or halide with moments into a metal.", "r²SCAN can give a metal moments that are too large, or that the real one lacks, and can choose the wrong order."], "structure": {"origin_choice": 2, "cell": {"a": 10.37}, "sites": [["Pb", "16c", 0, 0, 0], ["Tc", "16d", 0.5, 0.5, 0.5], ["O", "48f", 0.4291, 0.125, 0.125]], "relaxed_in": "r²SCAN", "starting_structure": "a calculated one from the Materials Project"}, "values": {"log_moment_slope_with_log_volume": 0.03, "hydrostatic_bulk_modulus_GPa": 162}, "ground_state": {"method": "r²SCAN", "program": "dft", "energy_above_hull_meV_per_atom": 35, "magnetic_order": "ferromagnetic"}, "notes_on_the_results": {"notes": ["With 2% less and more volume (steps of 0.02 in ln V), and the shape and atoms relaxed, in the same magnetic order, the pressure changes by +3.39 and −3.11 GPa, which is a bulk modulus of 162 GPa.", "The integral of the spin density's size, which is 0.51 μB per atom, changes by −0.07% when squeezed and by +0.07% when stretched, so d ln m/d ln V is 0.03. The net moment doesn't change.", "The remaining notes are on the crystal's structure and ground state.", "Another structure of this formula, one from our own calculations in space group Imma, lies 23 meV per atom below the crystal."]}, "run_times": {"this_property": ["r²SCAN relaxation in a fixed cell, 3 runs (20 atoms, 7×7×7 k-mesh, spin-polarised, 3 steps): 15 to 23 s each on 16 vCPUs (AMD EPYC), summing to 54 s."]}}